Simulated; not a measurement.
{"formula": "RaAl2S4", "space_group": "Cccm", "property": "electric field gradients and quadrupole couplings", "method": {"name": "r²SCAN+rVV10", "program": "dft", "known_error": "In our tests on 74 crystals, 83 quadrupole couplings of various elements lay typically 10% from the measured ones, and within 25% four times in five, though small ones can be far off."}, "notes": ["The gradients are for atoms at rest. Vzz is the tensor's principal value of largest size. A coupling is the size of eQVzz/h, for the isotope's tabulated quadrupole moment Q (Stone, IAEA, INDC(NDS)-0833, 2021). A site's number counts its element's sites in the structure's order.", "We haven't compared a gradient at Ra with measurement, so the known error doesn't cover it.", "The values leave out spin–orbit coupling.", "The remaining notes are on the crystal's structure and ground state.", "Nearly all the compounds of Ra from which the hull is built are copies of like elements' compounds, so a missing competing phase is likelier than usual.", "The gap in r²SCAN+rVV10 is typically 20 to 30% too narrow, by our tests."], "values": {"sites": {"Ra": {"Vzz_1e21_V_per_m2": 19.9, "asymmetry": 0.11}, "Al": {"Vzz_1e21_V_per_m2": -1.11, "asymmetry": 0.18, "Vzz_axis": "at 32° to its shortest bond (to S)", "isotope": "27Al", "quadrupole_coupling_size_MHz": 3.94, "highest_NQR_line_MHz": 1.17}, "S1": {"Vzz_1e21_V_per_m2": -4.83, "asymmetry": 0.58, "isotope": "33S", "quadrupole_coupling_size_MHz": 8.11, "highest_NQR_line_MHz": 4.28}, "S2": {"Vzz_1e21_V_per_m2": -4.84, "asymmetry": 0.62, "isotope": "33S", "quadrupole_coupling_size_MHz": 8.11, "highest_NQR_line_MHz": 4.31}}}, "structure": {"cell": {"a": 5.906, "b": 11.182, "c": 11.238}, "sites": [["Ra", "4a", 0, 0, 0.25], ["Al", "8l", 0.0006, 0.2573, 0], ["S", "8k", 0.25, 0.25, 0.1525], ["S", "8l", 0.2395, 0.9028, 0]], "relaxed_in": "r²SCAN+rVV10", "starting_structure": "a guess, made by putting other elements into another crystal's structure, with its cell estimated from like compounds, by learned potentials and a fit to DFT's volumes"}, "ground_state": {"method": "r²SCAN+rVV10", "program": "dft", "energy_above_hull_meV_per_atom": 0, "magnetic_order": "none"}, "notes_on_the_results": {"notes": ["By Löwdin's projections, Al's p orbital along the axis of Vzz holds 0.53 electrons, and the two across it 0.54 each on average. These counts move charge from anions to cations, so they compare only between sites with like neighbours, and to about 0.03 electron. In our tests an imbalance of under 0.2 electron followed the gradient poorly."]}, "run_times": {"this_property": ["r²SCAN+rVV10 single point with electric field gradients (14 atoms, 120 k-points): 36 s on 4 vCPUs (Intel Xeon).", "r²SCAN+rVV10 single point (14 atoms, 120 k-points): 61 s on 4 vCPUs (Intel Xeon).", "Together these used 6.5 vCPU-minutes."]}}